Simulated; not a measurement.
{"formula": "CsAg2SbSe4", "space_group": "I222", "property": "Bader charges", "method": {"name": "r²SCAN+rVV10, with Bader's analysis of the density", "program": "our DFT code", "known_error": "In our tests on over 100 crystals, our DFT code's and VASP's mean charges of an element differed by 0.01 e in the median, and by about 0.3 e at most, in perchlorates, where our DFT code's match a calculation with all the electrons."}, "notes": ["A Bader charge is not an oxidation state: in a salt it's usually smaller, and in an alloy it also counts how the atoms share the space.", "Our own script averages the atoms' charges, and gives any maximum of the density on a bond between two like atoms of a non-metal or metalloid to those atoms.", "The values leave out spin–orbit coupling.", "The remaining notes are on the crystal's structure and ground state.", "r²SCAN+rVV10 puts Cu's and Ag's filled d levels too high, so such a compound's gap is typically 0.6 to 1.1 eV too narrow, and can close."], "structure": {"cell": {"a": 6.934, "b": 8.029, "c": 8.966}, "sites": [["Cs", "2a", 0, 0, 0], ["Ag", "4j", 0, 0.5, 0.1684], ["Sb", "2c", 0, 0, 0.5], ["Se", "8k", 0.2043, 0.1836, 0.3394]], "relaxed_in": "r²SCAN+rVV10", "starting_structure": "a calculated one from the Alexandria database"}, "values": {"mean_charges_e": {"Cs": 0.79, "Ag": 0.29, "Sb": 1.2, "Se": -0.65}, "mean_basin_volumes_Å3": {"Cs": 35.9, "Ag": 24.8, "Sb": 21.8, "Se": 34.7}}, "ground_state": {"method": "r²SCAN+rVV10", "program": "our DFT code", "energy_above_hull_meV_per_atom": 44, "magnetic_order": "none"}, "run_times": {"this_property": ["Our DFT code, r²SCAN+rVV10 single point with Bader charges (8 atoms, 192 k-points): 42 s on 4 vCPUs (Intel Xeon)."]}}